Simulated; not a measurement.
{"film": "amorphous In–Ga–Zn oxide (In:Ga:Zn = 3:1:1)", "defect": "an oxygen vacancy", "method": "Plane-wave PAW DFT in VASP 6.6.1, with the potentials In_d, Ga_d_GW, Zn, O and H, at 450 eV, in a periodic amorphous cell of about 72 metal atoms, made self-consistent at the one k-point (¼, ¼, ¼). Each run begins with a rough one in PBEsol, which in a charged cell gives a BRMIX warning, as it starts from neutral atoms. Every run is a single point at a structure that r²SCAN relaxed in our DFT code, in a cell that a learned potential had quenched. A defect's structure is a minimum from a search about one site. It needn't be the lowest there, nor its charge the stable one. The cell has one defect for about 100 O, and a uniform background cancels any charge. Its O are matched to the perfect film's by the least movement, which also names any vacant site, and a distance from the defect is from the nearest of that site and its H. r²SCAN and LAK are meta-GGAs, and HSE06 is a screened hybrid. A quadrupole coupling, as NMR sees it, is C_Q = eQV_zz/h, where V_zz is the largest principal value in size of the electric field gradient at the nucleus, with the atoms at rest and no spin. η is that tensor's asymmetry, from 0 to 1, and near 1 the sign of C_Q means little. Q is 2.85783 for ²H, −25.58 for ¹⁷O, 772 for ¹¹⁵In, 107 for ⁷¹Ga and 122 for ⁶⁷Zn, in mb (Pyykkö, Mol. Phys. 116, 1328, 2018), the last good to 8%. The cores are frozen, so their polarisation is left out. The atoms described are any H, any hydroxyl's O, the nearest metal to any H on metal and, where electrons are trapped, the nearby metal or pair of metals whose spheres gain most s electrons in r²SCAN. Beside an H, those must also match the metals that hold the electrons in our DFT code. If that leaves no O or no metal, the most changed one is added, which is that within 4 Å whose 1s level the defect moves most, up or down. In, Ga and Zn count as bonded to O within 2.65, 2.35 and 2.5 Å, and to H within 2.45, 2.2 and 2.25, and H to O within 1.3.", "film's_making": "The film is modelled by 8 cubic, periodic and stoichiometric cells of 168 atoms, with no surface and no hydrogen of their own. A learned potential cooled each from a melt, at 10 K/ps from 1,900 to 700 K, at no pressure. r²SCAN relaxed the cells to zero pressure, though a cube keeps a shear stress of about 1 GPa, and aged them: it put a vacancy (neutral, and +2) or a proton at each O, or a hydride beside each metal atom, relaxed, undid that and relaxed again, and kept any form that was over 0.04 eV lower with no O–O or metal–metal bond. A wider search can still find lower ones. A sputtered or ALD film isn't made so, and its structure may differ.", "known_errors": "Against PySCF's r²SCAN with all electrons in 11 small molecules, the gradients at In, Ga and Zn were on average 10 to 12% too small with the usual potentials, and 2 to 4% with semicore ones, which free the next s and p shells. With either they were about 4% too small at O, and 3% too large at H. In four cells of amorphous InGaZnO₄, semicore potentials raised In's by 10%, Ga's by 9% and Zn's by 4%. No value here is corrected for that. In five defects' cells with the usual potentials, a cutoff of 600 eV or four k-points moved an element's in r²SCAN by under 1% on average. No larger cell was tried, and no second code has repeated a film.", "lab_check": "Against seven measured couplings of Zn, Ga and O in crystalline oxides and hydroxides, r²SCAN's median miss was 20%, which misses our bar of 15%, LAK's 20% and HSE06's 18%. r²SCAN's were 20 to 26% too small at three Ga, 43% at the one Zn, and up to 17% too large at three O. With semicore potentials, which we tried afterwards, its median miss was 18%. We found none at In or H, or in a film.", "series": "Quadrupole couplings: oxygen vacancies in amorphous In–Ga–Zn oxide (In:Ga:Zn = 3:1:1)", "cell": {"name": "cell 1, site 127", "atoms_with_no_defect": "In42 Ga14 Zn14 O98", "side_Å": 13.01, "film's_density_g/cm³": 6.27}, "charge": "0", "metals_about_the_vacant_site_in_the_perfect_film": "InGa2", "atoms_within_4_Å_of_the_defect_or_described_below,_by_their_numbers_in_this_cell,_xyz_in_Å": "the vacant site: 0.00 0.00 0.00; Ga 46: 1.54 0.29 0.01; In 5: -0.36 -1.58 0.32; O 127: 0.82 2.06 -0.79; Ga 51: -0.65 1.49 -1.79; O 120: -2.20 1.14 -0.90; Zn 60: -2.28 0.87 1.02; O 148: -2.36 -1.10 0.84; O 115: -0.89 1.87 1.95; O 160: 0.01 0.18 -2.86; O 126: 2.00 1.39 1.52; O 139: 2.51 -1.61 0.66; O 81: -1.50 -2.12 -1.66; O 90: 2.78 0.04 -1.42; In 15: 0.51 3.19 1.04; In 13: 0.55 1.05 3.25; In 16: -3.16 -0.75 -1.19; O 157: 0.07 -2.65 2.41; O 163: 0.09 -3.66 0.05; O 94: 1.61 -0.79 3.54", "about_this_form": ["A wider search in r²SCAN has since found a lower form at this site and charge."], "nuclei": [{"nucleus": "¹⁷O of atom 127", "is": "the most changed O within 4 Å", "neighbours_(and_how_many_O_each_metal_has)": "Ga at 1.86 Å (4 O), Ga at 2.06 Å (4 O), In at 2.18 Å (6 O), In at 2.33 Å (6 O)", "from_the_defect_Å": 2.35, "in_the_perfect_film": "Ga at 1.91 Å (5 O), Ga at 2.08 Å (5 O), In at 2.18 Å (6 O), In at 2.19 Å (6 O)", "moved_from_there_Å": 0.19, "in_the_perfect_film_in_r²SCAN": {"C_Q_MHz": -2.25, "η": 0.57}, "C_Q_MHz": {"r²SCAN": -2.15, "LAK": -2.07, "HSE06": -2.25}, "η": {"r²SCAN": 0.59, "LAK": 0.57, "HSE06": 0.53}}, {"nucleus": "¹¹⁵In of atom 5", "is": "a metal with a share of the trapped electrons", "neighbours": "O at 2.13, 2.14, 2.34 and 2.39 Å; nearest metal Ga at 2.68 Å", "from_the_defect_Å": 1.66, "in_the_perfect_film": "O at 2.02, 2.07, 2.08, 2.21 and 2.24 Å; nearest metal In at 3.16 Å", "moved_from_there_Å": 0.4, "s_electrons_gained_in_r²SCAN": 0.12, "in_the_perfect_film_in_r²SCAN": {"C_Q_MHz": -268, "η": 0.27}, "C_Q_MHz": {"r²SCAN": 286, "LAK": 292, "HSE06": 302}, "η": {"r²SCAN": 0.93, "LAK": 1.0, "HSE06": 0.95}}, {"nucleus": "⁷¹Ga of atom 46", "is": "a metal with a share of the trapped electrons", "neighbours": "O at 1.91, 1.93, 2.06 and 2.23 Å; nearest metal In at 2.68 Å", "from_the_defect_Å": 1.56, "in_the_perfect_film": "O at 1.82, 1.88, 1.89, 2.08 and 2.12 Å; nearest metal Ga at 2.95 Å", "moved_from_there_Å": 0.28, "s_electrons_gained_in_r²SCAN": 0.08, "in_the_perfect_film_in_r²SCAN": {"C_Q_MHz": 21.5, "η": 0.31}, "C_Q_MHz": {"r²SCAN": 18.3, "LAK": 19.5, "HSE06": 19.0}, "η": {"r²SCAN": 0.12, "LAK": 0.24, "HSE06": 0.13}}], "other_atoms_within_4_Å": {"columns": "the atom (and its neighbours), its distance from the defect in Å, C_Q in MHz in the perfect film in r²SCAN, the same here in r²SCAN, LAK and HSE06, and η here in r²SCAN", "rows": ["Ga 51 (4 O, was 5 O) 2.42 -15.0 -11.7 -11.7 -12.3 0.42", "O 120 (InGaZn) 2.63 3.30 3.58 -3.37 -3.74 0.99", "Zn 60 (4 O) 2.64 -14.6 -14.9 -15.1 -15.5 0.79", "O 148 (In2GaZn) 2.74 -1.61 -2.07 -1.89 -2.17 0.86", "O 115 (In2Zn2) 2.84 3.03 2.84 2.71 2.98 0.82", "O 160 (In2Ga) 2.87 4.81 4.45 4.13 4.72 0.73", "O 126 (In2GaZn) 2.87 -3.45 3.14 2.99 3.19 0.73", "O 139 (In2Ga2) 3.05 2.04 2.44 2.34 2.61 0.57", "O 81 (In4) 3.08 2.45 2.05 1.88 2.24 0.67", "O 90 (In3Ga) 3.12 3.36 3.52 3.34 3.70 0.64", "In 15 (6 O) 3.39 158 168 167 177 0.48", "In 13 (5 O) 3.45 -234 -218 -215 -232 0.56", "In 16 (6 O) 3.46 -223 -214 -211 -224 0.35", "O 157 (In3) 3.59 3.84 3.16 2.82 3.43 0.05", "O 163 (In4) 3.67 -1.79 -1.66 -1.56 -1.77 0.87", "O 94 (In2GaZn) 3.97 -3.08 -3.31 -3.18 -3.46 0.94"]}, "run_times": ["r²SCAN ground state, with core levels and field gradients, in VASP, 2 runs (167 to 168 atoms): 529 to 650 s each on 16 vCPUs (Intel Xeon).", "LAK ground state, with core levels and field gradients, in VASP (167 atoms): 517 s on 16 vCPUs (Intel Xeon).", "HSE06 ground state, with core levels and field gradients, in VASP (167 atoms): 3,761 s on 16 vCPUs (AMD EPYC)."]}